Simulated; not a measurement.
{"formula": "SrCaCuF6", "space_group": "P-31c", "property": "phonon spectrum", "method": {"name": "harmonic phonons by finite displacements in r²SCAN", "program": "Our DFT code for the forces and phonopy 4.13 for the interpolation, with our own scripts for the force constants and sums", "known_error": "In our tests of r²SCAN, 11 of 136 crystals with a measured structure had an imaginary mode, and in 7 crystals whose lowest mode was at 20i to 73i cm⁻¹, VASP's lay within 9 cm⁻¹ of it."}, "notes": ["The force constants are from frozen waves at 6 distinct wavevectors, on a superlattice that is at least 10 Å across.", "Its magnetic state has less symmetry than its space group, as has any distortion that comes with it, which can split modes, and where it makes two kinds of one named point, the softer is listed.", "The LO–TO splitting is from Born charges and ε∞ found by perturbation theory in our DFT code with PBEsol+U, on the crystal as relaxed in PBEsol+U, with a U of 7 eV on Cu, so the longitudinal modes and the highest frequency are less sure than the rest.", "The optical frequencies at Γ are without the shift of the longitudinal modes.", "The zone's boundary is listed only where a wave doubles the cell.", "The dispersion's lines are in the reciprocal axes of the conventional cell, and run from Γ up to the wave that doubles the primitive cell. A point with * is interpolated, which is least sure for the lowest branches, and can make a real mode imaginary. At ζ = 0 the longitudinal modes have their shift for that direction. The moments make some equivalent directions unlike. Each line is only one of those, and its indices don't say which.", "A negative frequency is an imaginary one.", "The remaining notes are on the crystal's structure and ground state.", "r²SCAN can choose the wrong magnetic order, or give one to a crystal that really has none."], "caution": "Some of these results are doubtful; see the notes after them.", "values": {"has_imaginary_modes": true, "most_imaginary_frequency_cm-1": -97, "most_imaginary_at": "Γ", "highest_frequency_cm-1": 524, "optical_frequencies_at_gamma_cm-1": [-97, -21, 57, 86, 86, 86, 91, 99, 115, 118, 121, 126, 134, 148, 148, 154, 162, 169, 186, 195, 196, 202, 209, 214, 214, 234, 236, 239, 240, 289, 290, 294, 298, 301, 303, 304, 304, 317, 319, 337, 362, 362, 364, 372, 384, 385, 412, 451, 453, 454, 493], "highest_longitudinal_frequency_at_gamma_cm-1": 524, "frequencies_at_zone_boundary_cm-1": {"M": [-81, 25, 40, 53, 76, 80, 82, 88, 96, 99, 109, 113, 114, 117, 126, 132, 144, 150, 154, 164, 178, 179, 191, 192, 193, 198, 201, 219, 229, 236, 242, 251, 287, 292, 293, 293, 309, 311, 321, 329, 337, 339, 346, 356, 372, 381, 382, 387, 399, 435, 453, 454, 458, 468], "A": [-74, -74, 50, 50, 59, 59, 63, 63, 100, 100, 107, 107, 119, 119, 136, 136, 149, 149, 155, 155, 177, 177, 197, 197, 203, 203, 217, 217, 236, 236, 240, 240, 292, 292, 298, 298, 303, 303, 306, 306, 318, 318, 359, 359, 365, 365, 384, 384, 413, 413, 453, 453, 494, 494], "L": [-22, -10, 47, 52, 56, 65, 75, 80, 87, 89, 109, 112, 116, 118, 124, 132, 147, 148, 151, 154, 161, 177, 187, 188, 194, 200, 228, 229, 232, 236, 242, 243, 286, 286, 299, 302, 304, 306, 311, 318, 329, 343, 344, 351, 370, 376, 385, 385, 402, 414, 457, 461, 480, 480]}, "dispersion_cm-1": {"(ζ, 0, 0)": {"ζ = 0": [-97, -21, 0, 0, 0, 57, 86, 86, 86, 91, 99, 115, 118, 121, 126, 134, 148, 151, 161, 164, 173, 186, 195, 197, 202, 209, 214, 214, 234, 236, 239, 242, 289, 290, 294, 298, 303, 304, 304, 317, 317, 337, 360, 362, 362, 372, 378, 384, 412, 451, 453, 454, 460, 493], "ζ = 1/4*": [-72, -43, 40, 50, 61, 79, 80, 81, 88, 89, 104, 114, 119, 123, 125, 133, 139, 152, 154, 167, 169, 186, 187, 200, 202, 207, 211, 218, 228, 231, 239, 245, 289, 291, 292, 293, 305, 311, 312, 321, 336, 337, 354, 360, 364, 376, 380, 392, 402, 444, 453, 455, 458, 479], "ζ = 1/2": [-81, 25, 40, 53, 76, 80, 82, 88, 96, 99, 109, 113, 114, 117, 126, 132, 144, 150, 154, 164, 178, 179, 191, 192, 193, 198, 201, 219, 229, 236, 242, 251, 287, 292, 293, 293, 309, 311, 321, 329, 337, 339, 346, 356, 372, 381, 382, 387, 399, 435, 453, 454, 458, 468]}, "(ζ, ζ, 0)": {"ζ = 0": [-96, -21, 0, 0, 0, 57, 86, 86, 86, 91, 99, 115, 118, 121, 126, 134, 148, 151, 159, 166, 173, 186, 196, 198, 202, 209, 214, 215, 234, 236, 239, 242, 289, 290, 294, 298, 303, 304, 304, 317, 317, 335, 356, 362, 362, 366, 382, 384, 412, 432, 451, 454, 485, 493], "ζ = 1/3*": [-39, 26, 55, 65, 71, 73, 75, 79, 83, 90, 92, 101, 112, 114, 125, 138, 145, 156, 157, 167, 171, 173, 191, 192, 199, 201, 208, 210, 227, 235, 238, 255, 288, 292, 302, 302, 307, 307, 312, 313, 338, 341, 341, 354, 372, 377, 386, 390, 403, 408, 452, 458, 472, 483], "ζ = 1/2": [-48, 12, 31, 63, 64, 72, 78, 84, 88, 94, 105, 105, 113, 116, 124, 138, 139, 141, 157, 160, 164, 184, 186, 190, 197, 198, 208, 223, 237, 237, 242, 249, 285, 288, 297, 304, 304, 308, 312, 318, 327, 339, 350, 350, 369, 383, 383, 387, 399, 411, 459, 460, 468, 494]}, "(0, 0, ζ)": {"ζ = 0": [-97, -21, 0, 0, 0, 86, 86, 86, 89, 98, 99, 115, 118, 121, 128, 134, 148, 150, 154, 162, 169, 186, 196, 196, 202, 209, 214, 215, 234, 238, 239, 240, 290, 294, 298, 300, 301, 304, 304, 307, 317, 319, 359, 362, 362, 364, 384, 385, 412, 413, 451, 454, 493, 494], "ζ = 1/4*": [-91, -50, 26, 34, 38, 73, 77, 82, 95, 99, 102, 109, 117, 128, 131, 132, 148, 150, 155, 159, 170, 183, 195, 197, 205, 208, 211, 218, 235, 237, 240, 240, 291, 293, 298, 300, 301, 304, 305, 306, 318, 319, 358, 361, 363, 365, 384, 385, 412, 413, 452, 454, 494, 494], "ζ = 1/2": [-74, -74, 50, 50, 59, 59, 63, 63, 100, 100, 107, 107, 119, 119, 136, 136, 149, 149, 155, 155, 177, 177, 197, 197, 203, 203, 217, 217, 236, 236, 240, 240, 292, 292, 298, 298, 303, 303, 306, 306, 318, 318, 359, 359, 365, 365, 384, 384, 413, 413, 453, 453, 494, 494]}}, "density_of_states": {"bin_width_cm-1": 40, "percent_of_modes": [1, 8, 13, 10, 10, 11, 3, 14, 7, 9, 3, 6, 2, 0], "percent_imaginary": 3.1}, "mean_frequency_cm-1": null, "zero_point_energy_meV_per_atom": null, "vibrational_entropy_J_per_K_mol_atoms": null, "isochoric_heat_capacity_J_per_K_mol_atoms": null}, "structure": {"cell": {"a": 5.589, "c": 10.282}, "sites": [["Sr", "2b", 0, 0, 0], ["Ca", "2c", "1/3", "2/3", 0.25], ["Cu", "2d", "2/3", "1/3", 0.25], ["F", "12i", 0.0291, 0.367, 0.6397]], "relaxed_in": "r²SCAN", "starting_structure": "a calculated one from the Alexandria database"}, "ground_state": {"method": "r²SCAN", "program": "our DFT code", "energy_above_hull_meV_per_atom": 105, "magnetic_order": "ferromagnetic", "kind_of_order_is_decided_in_this_method": false}, "notes_on_the_results": {"notes": ["There are imaginary modes at 6 of the 6 wavevectors that were calculated. The lowest calculated mode is 97i cm⁻¹ at Γ. It has 92% of its kinetic energy on F. F moves furthest. So the crystal would distort at 0 K, unless zero-point motion prevents it. Heat can make such a structure stable, which harmonic phonons can't show.", "The sums over the modes don't count as values, since they need every mode to be real. With every imaginary mode, which is 3.1% of all, taken as a real one of the same size, the sums over the zone give a mean frequency of 231 cm⁻¹, a zero-point energy of 42.9 meV per atom, and at 298 K an entropy of 28.8 and a heat capacity of 22.0 J/(K·mol of atoms). The lowest gap in the spectrum runs from 256 to 285 cm⁻¹.", "The forces are those of its calculated ferromagnetic order at 0 K.", "The remaining notes are on the crystal's structure and ground state.", "The magnetic order is undecided, since the lowest states are too close to rank with confidence.", "The gap depends on the order: in r²SCAN and on the same k-points, another state, with opposed spins and no net moment, has a gap that is 0.07 eV wider.", "A distortion to a lower symmetry strains the crystal by up to 2.9% and shifts atoms by up to 0.09 Å, which is averaged out in the structure that is given.", "Without a U, the gap in r²SCAN of a compound with moments on an open d shell can be several times too narrow."]}, "run_times": {"this_property": ["Our DFT code, r²SCAN single point, 134 runs (spin-polarised): from 12 s (18 atoms, 96 k-points) to 2.1 min (36 atoms, 48 k-points) on 16 vCPUs, summing to 2.1 h.", "Our DFT code, PBEsol+U single point, 4 runs (18 atoms, spin-polarised): from 17 s (24 k-points, light settings) to 24 s (40 k-points) on 4 vCPUs (Intel Xeon), summing to 81 s.", "Our DFT code, PBEsol+U search for the lowest filling of the orbitals, 2 runs (18 atoms, 12 k-points, spin-polarised, light settings): 8 s to 2.8 min each on 4 vCPUs.", "Our DFT code, PBEsol+U relaxation, 3 runs (18 atoms, spin-polarised): from 11 s to 20 s (both of those: 40 k-points, 6 steps) on 16 vCPUs (Intel Xeon), summing to 49 s.", "Our DFT code, PBEsol+U single point with band energies, 2 runs (18 atoms, 144 k-points, spin-polarised): 16 s (bands at 32 k-points) and 23 s (bands at 75 k-points) on 16 vCPUs (Intel Xeon).", "Our DFT code, PBEsol+U DFPT permittivity and Born charges with their ground state (18 atoms, 40 k-points, further k-points of its own for the field's response, spin-polarised): 34 s on 16 vCPUs (Intel Xeon).", "phonopy, phonon spectrum and thermal properties from given force constants (18 atoms): 23 s on 4 vCPUs (Intel Xeon).", "phonopy, phonon density of states from given force constants (18 atoms): 10 s on 4 vCPUs (Intel Xeon).", "phonopy, phonon dispersion from given force constants (18 atoms): 2 s on 4 vCPUs (Intel Xeon).", "Together these used 34 vCPU-hours."]}}